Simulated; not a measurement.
{"formula": "Ca2PdAg", "space_group": "P4/mmm", "property": "electric field gradients and quadrupole couplings", "method": {"name": "r²SCAN", "program": "our DFT code", "known_error": "In our tests on 74 crystals, 83 quadrupole couplings of various elements lay typically 10% from the measured ones, and within 25% four times in five, though small ones can be far off."}, "notes": ["The gradients are for atoms at rest. Vzz is the tensor's principal value of largest size. A coupling is the size of eQVzz/h, for the isotope's tabulated quadrupole moment Q (Stone, IAEA, INDC(NDS)-0833, 2021).", "The gradient at Pd is what is left of large parts that cancel. In our repeats of gradients over 0.3 × 10²¹ V/m² that passed our other checks, our DFT code's and VASP's sizes differed by over a quarter at 3 of 36 sites of Pd and 12 of 55 of Pt."], "caution": "Some of these results are doubtful; see the notes after them.", "structure": {"cell": {"a": 3.587, "c": 7.238}, "sites": [["Ca", "2g", 0, 0, 0.2345], ["Pd", "1c", 0.5, 0.5, 0], ["Ag", "1d", 0.5, 0.5, 0.5]], "relaxed_in": "r²SCAN", "starting_structure": "a calculated one from the Alexandria database"}, "values": {"sites": {"Ca": {"Vzz_1e21_V_per_m2": 0.06, "asymmetry": 0.0, "Vzz_axis": "along c (towards a neighbouring Ca)", "isotope": "43Ca", "quadrupole_coupling_size_MHz": 0.064, "highest_NQR_line_MHz": 0.014}, "Pd": {"Vzz_1e21_V_per_m2": 0.35, "asymmetry": 0.0, "isotope": "105Pd", "quadrupole_coupling_size_MHz": 5.52, "highest_NQR_line_MHz": 1.65}, "Ag": {"Vzz_1e21_V_per_m2": 0.59, "asymmetry": 0.0}}}, "ground_state": {"method": "r²SCAN", "program": "our DFT code", "energy_above_hull_meV_per_atom": 24, "magnetic_order": "none"}, "notes_on_the_results": {"notes": ["At Ca, a coarser mesh of k-points changes the gradient by 23%.", "At Pd and Ag, a coarser mesh of k-points may change the gradient by up to a quarter, or by 0.04 × 10²¹ V/m² where it is small.", "The remaining notes are on the crystal's structure and ground state.", "The crystal lies 24 meV per atom above another structure of this formula, one from Alexandria in space group P2_1/m."]}, "run_times": {"this_property": ["Our DFT code, r²SCAN single point with electric field gradients (4 atoms, 10,648 k-points): 19 s on 16 vCPUs (Intel Xeon).", "Our DFT code, r²SCAN single point with electric field gradients (4 atoms, 4,096 k-points): 29 s on 4 vCPUs (Intel Xeon).", "Together these used 7.0 vCPU-minutes."]}}